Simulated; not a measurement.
{"material": "amorphous Hf₅₈Al₄₂ oxide", "family": "amorphous high-κ oxides", "design": {"base": "Hf", "second": "Al", "second_percent": 42, "third": null, "third_percent": 0, "fourth": null, "fourth_percent": 0, "nitrogen": 0}, "nominal_atomic_percent": {"Al": 15.05, "Hf": 20.79, "O": 64.16}, "method": "One cell of this glass, which learned potentials quenched from the melt and DFT then relaxed. One cell's values scatter about the glass's. Springs kept the hot anions from pairing. So fast a quench leaves more disorder than a real glass has, and the composition may really crystallise or unmix. VASP then calculated the cells in r²SCAN+rVV10 at one k-point, without spin. A cell counts as relaxed if no force is over 0.15 eV/Å. A learned potential proposes how the ions follow a strain or a field, and directions in which it slides are pinned. That can leave one cell's modulus a fifth too high. The moduli are Voigt's averages, an upper bound. Neighbours are counted within 1.32 times the cation's usual distance to its three nearest anions, and their means are over the cations. The mean bond length averages each kind of bond's median. The formation energy is from the elements' crystals and molecules, whose runs had their own cutoff and k-meshes, with no correction. The electrons' responses are plain r²SCAN's. The spectrum is of independent electrons on a finer mesh, with the empty bands raised by HSE06's shift. Tauc's line is fitted where α is 30,000 to 200,000 per cm, and no gap is given where it ends well below the cells' lowest transitions. The index is at 633 nm, from ε∞ in a finite field, with that spectrum's dispersion.", "check_against_measurements": {"summary": "Against measurements on dense films and bulk glasses of oxides and oxynitrides, this method's mean error, and its root-mean-square error in a change, were: density 1% low and 5% (45 cases); Young's modulus 18% low and 21% (29 cases); index 1% high and 3% (34 cases); dielectric constant κ 3% low and 37% (76 cases); Tauc gap 13% low and 23% (31 cases, and 1 with no value). Over amorphous materials of all sorts, they were 1% high and 2% for 50 bond lengths, and 1% high and 13% for 53 coordination numbers. No formation energy or thermal conductivity was compared.", "properties": {"density": {"bar": "met", "least_change_taken_as_resolved": "12%"}, "Young's modulus": {"bar": "missed, with an error in a change of 21% (23% among films), against a bar of 11% and 64% for predicting no change", "least_change_taken_as_resolved": "26%"}, "refractive index": {"bar": "missed, with an error in a change of 4.1% among films, against a bar of 3.5% and 19% for predicting no change", "least_change_taken_as_resolved": "7%"}, "dielectric constant κ": {"bar": "missed, with an error in a change of 37% (45% among films), against a bar of 15% and 90% for predicting no change", "least_change_taken_as_resolved": "57%"}, "Tauc gap": {"bar": "missed, with an error in a change of 23%, against a bar of 9% and 39% for predicting no change", "least_change_taken_as_resolved": "26%"}, "mean bond length": {"bar": "missed, with an error in a change of 2.7% among films, against a bar of 2% and 22% for predicting no change", "least_change_taken_as_resolved": "4%"}, "mean coordination number": {"bar": "missed, with an error in a change of 13% (15% among films), against a bar of 10% and 69% for predicting no change", "least_change_taken_as_resolved": "17%"}}}, "atoms_in_the_cell": {"Al": 14, "Hf": 21, "O": 63}, "density_g_per_cm3": 7.52, "youngs_modulus_gpa": 165.077, "mean_coordination": 5.771, "mean_bond_length_angstrom": 2.016, "formation_energy_ev_per_atom": -3.536, "static_dielectric_constant": 16.486, "refractive_index": 1.961, "tauc_gap_ev": 5.806, "bulk_modulus_gpa": 138.476, "shear_modulus_gpa": 63.427, "electronic_dielectric_constant": 3.752, "hse06_gap_between_levels_at_gamma_ev": 5.776, "failures": [], "structure_from_the_learned_potential": {"cubic_cell_side_angstrom": 10.463, "positions_angstrom": {"Al": [[7.148, 6.843, 6.955], [9.41, 2.881, 3.318], [3.779, 3.777, 3.187], [3.0, 9.382, 1.696], [6.916, 5.837, 9.447], [7.613, 3.503, 0.371], [1.498, 1.81, 2.821], [0.519, 7.354, 2.604], [5.021, 2.807, 10.358], [0.072, 4.304, 5.364], [5.8, 3.507, 7.969], [4.899, 8.547, 10.189], [2.427, 5.729, 4.474], [6.07, 2.507, 2.441]], "Hf": [[8.212, 9.202, 9.123], [10.436, 7.363, 6.457], [4.747, 0.549, 4.338], [2.718, 0.923, 9.957], [7.728, 4.066, 5.751], [8.035, 0.915, 6.25], [4.589, 5.96, 1.162], [2.089, 9.453, 4.816], [2.369, 2.32, 5.824], [8.495, 8.629, 4.03], [0.74, 7.546, 9.587], [0.828, 10.416, 7.806], [5.029, 0.349, 7.443], [1.151, 4.691, 1.258], [10.428, 10.334, 0.965], [2.668, 4.591, 8.77], [3.681, 7.78, 7.08], [10.186, 2.968, 8.522], [7.2, 0.019, 1.295], [8.079, 5.466, 2.541], [5.386, 6.855, 4.242]], "O": [[7.864, 5.324, 0.461], [8.642, 0.392, 10.444], [9.7, 1.251, 7.454], [8.628, 3.025, 9.577], [9.206, 7.08, 2.81], [9.499, 4.0, 6.774], [4.943, 2.593, 3.774], [6.137, 4.083, 9.704], [6.826, 2.646, 6.82], [1.0, 5.752, 5.652], [8.277, 2.309, 4.708], [7.575, 7.34, 8.596], [1.443, 5.919, 3.033], [3.824, 7.851, 1.083], [9.688, 8.591, 10.461], [1.588, 3.335, 7.379], [0.447, 8.199, 4.424], [4.201, 1.694, 6.071], [10.244, 1.503, 2.391], [2.984, 5.242, 0.26], [5.562, 7.226, 6.342], [2.647, 6.64, 8.412], [6.272, 6.378, 2.316], [0.634, 6.613, 0.842], [0.83, 4.139, 9.781], [7.133, 10.37, 7.918], [8.983, 9.977, 5.311], [0.67, 1.256, 9.574], [6.435, 1.954, 0.69], [3.343, 7.126, 5.092], [6.553, 8.428, 3.943], [9.128, 4.628, 4.28], [1.68, 8.562, 6.772], [4.629, 8.97, 8.448], [2.84, 0.607, 8.003], [3.281, 2.811, 10.024], [4.923, 3.737, 1.567], [6.192, 0.722, 2.878], [10.416, 6.424, 8.174], [9.866, 4.151, 1.991], [1.24, 8.905, 2.072], [0.578, 2.875, 4.445], [8.487, 7.215, 5.845], [2.928, 4.032, 4.809], [3.666, 9.431, 3.351], [6.652, 5.335, 4.598], [1.968, 0.643, 1.443], [1.263, 0.495, 5.905], [9.863, 8.951, 7.868], [6.978, 5.145, 7.549], [3.99, 5.595, 3.193], [5.443, 6.716, 9.949], [5.25, 1.877, 8.766], [8.764, 9.763, 2.338], [7.635, 3.344, 2.307], [2.295, 3.293, 2.284], [4.108, 10.171, 0.394], [4.277, 4.31, 7.723], [6.591, 9.069, 0.094], [1.583, 9.4, 9.673], [2.602, 1.089, 4.021], [3.856, 9.596, 5.922], [6.181, 0.214, 5.673]]}}, "structure_relaxed_by_dft": {"cubic_cell_side_angstrom": 10.427, "positions_angstrom": {"Al": [[7.111, 6.821, 6.926], [9.445, 2.932, 3.393], [3.768, 3.771, 3.223], [3.009, 9.372, 1.686], [6.869, 5.812, 9.406], [7.54, 3.508, 0.403], [1.517, 1.83, 2.874], [0.511, 7.332, 2.546], [4.96, 2.789, 10.338], [0.196, 4.156, 5.62], [5.735, 3.473, 7.93], [4.877, 8.514, 10.143], [2.405, 5.699, 4.459], [6.046, 2.505, 2.45]], "Hf": [[8.214, 9.164, 9.128], [10.398, 7.301, 6.406], [4.766, 0.538, 4.331], [2.7, 0.889, 9.877], [7.682, 4.046, 5.723], [8.045, 0.91, 6.21], [4.567, 5.919, 1.134], [2.1, 9.363, 4.743], [2.413, 2.213, 5.896], [8.499, 8.602, 4.013], [0.797, 7.55, 9.494], [0.829, 10.329, 7.71], [5.113, 0.353, 7.393], [1.147, 4.686, 1.257], [10.359, 10.391, 1.024], [2.576, 4.595, 8.697], [3.675, 7.786, 7.037], [10.1, 2.896, 8.546], [7.124, 0.008, 1.295], [8.033, 5.441, 2.593], [5.357, 6.877, 4.186]], "O": [[7.79, 5.313, 0.471], [8.561, 0.412, 0.007], [9.682, 1.198, 7.444], [8.532, 3.005, 9.561], [9.166, 7.064, 2.764], [9.355, 3.951, 6.858], [4.951, 2.605, 3.793], [6.047, 4.077, 9.661], [6.787, 2.597, 6.812], [0.993, 5.724, 5.617], [8.25, 2.282, 4.688], [7.568, 7.298, 8.567], [1.468, 5.929, 2.988], [3.796, 7.826, 1.067], [9.766, 8.67, 10.426], [1.387, 3.469, 7.169], [0.413, 8.151, 4.38], [4.296, 1.687, 6.042], [10.227, 1.555, 2.417], [2.945, 5.238, 0.21], [5.532, 7.216, 6.294], [2.68, 6.631, 8.369], [6.225, 6.393, 2.284], [0.626, 6.608, 0.792], [0.829, 4.026, 9.762], [7.156, 10.329, 7.9], [9.005, 9.884, 5.363], [0.618, 1.142, 9.607], [6.388, 1.953, 0.705], [3.291, 7.156, 5.042], [6.548, 8.435, 3.896], [9.156, 4.577, 4.361], [1.671, 8.511, 6.698], [4.592, 9.008, 8.418], [2.666, 0.936, 7.845], [3.226, 2.788, 9.993], [4.883, 3.73, 1.569], [6.182, 0.736, 2.89], [0.059, 6.329, 8.132], [9.823, 4.183, 2.021], [1.248, 8.906, 2.077], [0.607, 2.813, 4.496], [8.445, 7.169, 5.819], [2.926, 4.006, 4.836], [3.704, 9.387, 3.328], [6.677, 5.368, 4.528], [1.986, 0.665, 1.437], [1.231, 0.428, 5.802], [9.868, 8.821, 7.893], [6.873, 5.124, 7.505], [3.977, 5.582, 3.19], [5.387, 6.703, 9.872], [5.205, 1.833, 8.764], [8.722, 9.781, 2.358], [7.585, 3.365, 2.316], [2.288, 3.309, 2.305], [4.132, 10.157, 0.406], [4.158, 4.174, 7.658], [6.583, 8.991, 0.087], [1.797, 9.327, 9.423], [2.659, 1.096, 4.027], [3.843, 9.599, 5.923], [6.23, 0.154, 5.639]]}}, "run_times": ["melt and quench on the learned potential PET-MAD-S 1.6 (with VASP's single points, to correct its pressure), 4 runs (98 to 103 atoms): 2,919 to 6,478 s each on 4 vCPUs (AMD EPYC, Intel Xeon).", "r²SCAN+rVV10 relaxation in VASP, 6 runs (98 to 103 atoms): 214 to 1,431 s each on 16 vCPUs (AMD EPYC, Intel Xeon).", "r²SCAN response to a field in VASP, 4 runs (98 to 103 atoms): 679 to 1,940 s each on 16 vCPUs (AMD EPYC).", "r²SCAN+rVV10 force constants in VASP, 4 runs (98 to 103 atoms): 515 to 835 s each on 16 vCPUs (AMD EPYC, Intel Xeon).", "r²SCAN+rVV10 elastic constants in VASP, 6 runs (98 to 103 atoms): 656 to 1,142 s each on 16 vCPUs (AMD EPYC, Intel Xeon).", "HSE06 levels in VASP, 4 runs (98 to 103 atoms): 139 to 243 s each on 16 vCPUs (AMD EPYC, Intel Xeon).", "r²SCAN optical spectrum in VASP, 4 runs (98 to 103 atoms): 424 to 606 s each on 16 vCPUs (AMD EPYC, Intel Xeon).", "melt and quench on the learned potential PET-MAD-S 1.6, 2 runs (103 atoms): 4,311 to 4,903 s each on 4 vCPUs (Intel Xeon)."]}